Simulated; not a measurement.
{"formula": "Mo5Si3", "space_group": "I4/mcm", "property": "dilute substitutional solute", "of": {"solute": "Sb"}, "method": {"name": "r²SCAN supercell, relaxed in a fixed cell and corrected for its strain", "program": "dft", "known_error": "In pure non-magnetic metals, plain r²SCAN missed 22 measured heats of solution by 0.13 eV on average and up to 0.5, 32 changes of volume by 0.6 Å³ and up to 3.8, with transition metals' the worst, and 18 bindings with a vacancy by 0.07 eV and up to 0.2, and all three heats at saturation were 0.3 to 0.7 eV too high; no compound was checked."}, "notes": ["One atom of Sb took the place of one of Si or Mo in a supercell of 48 atoms that repeats every 9.6 Å, and the atoms were relaxed in the fixed cell. Each of four unlike sites was calculated.", "No site between the atoms was calculated. Each relaxation kept its starting symmetry, so a lower form with less would have been missed. Zero-point motion and the entropy of vibrations are left out.", "An element's sites are numbered in the order in which the structure lists them."], "caution": "Some of these results are doubtful; see the notes after them.", "values": {"replaces": "Si", "site": ["Si", "8h", 0.1672, 0.6672, 0], "heat_of_solution_from_its_element_eV": 1.55, "chemical_potential_of_the_replaced_atom_for_that_heat_from_its_element_eV": -0.75, "heat_of_solution_at_saturation_eV": 1.55, "change_of_volume_Å3_per_solute_atom": 8.6}, "structure": {"cell": {"a": 9.64, "c": 4.895}, "sites": [["Mo", "4b", 0, 0.5, 0.25], ["Mo", "16k", 0.0768, 0.2239, 0], ["Si", "4a", 0, 0, 0.25], ["Si", "8h", 0.1672, 0.6672, 0]], "relaxed_in": "r²SCAN", "starting_structure": "a measured one from the Crystallography Open Database"}, "ground_state": {"method": "r²SCAN", "program": "dft", "energy_above_hull_meV_per_atom": 0, "magnetic_order": "none"}, "notes_on_the_results": {"notes": ["Its heat of solution on Si2 is 1.55 eV, counted from rhombohedral Sb (space group R-3m). That is for the growth of the host that favours the solute most, with a chemical potential, counted from the element at 0 K, of −0.75 eV for Si, in equilibrium with solid Mo₃Si from the Materials Project. It would be 2.53 eV on Si1, 3.19 eV on Mo2 and 3.30 eV on Mo1, in the growth that favours each. So those differences aren't site preferences. In a growth in which the host is poorest in Si, the Sb prefers the site of Si2 to that of Mo2 by 1.76 eV. In a growth in which the host is poorest in Mo, the Sb prefers the site of Si2 to that of Mo2 by 1.44 eV. None of the compounds of Sb that were calculated would form first in that growth, so the heat at saturation is the same. The higher that is, the less dissolves.", "Relaxing moves the nearest atoms: 10 Mo by 0.08 Å outwards on average. By the cell's stress and the host's bulk modulus, each atom of Sb would swell the crystal by 8.6 Å³, or 60% of a mean atom's volume. For the fixed cell's strain, 0.06 eV has been taken off its energy there. For so large a misfit, larger cells changed the heats by up to 0.2 eV in our tests. No moment was put on the solute."]}, "run_times": {"this_property": ["Choice of a supercell: 2 s on 16 vCPUs (AMD EPYC).", "r²SCAN single point, 11 runs: from 34 s (48 atoms, 3×3×3 k-mesh, spin-polarised) to 2.4 min (48 atoms, 200 k-points) on 16 vCPUs (AMD EPYC), summing to 12 min.", "r²SCAN relaxation in a fixed cell, 8 runs (48 atoms, 3×3×3 k-mesh): from 24 s (4 steps) to 51 s (7 steps) on 16 vCPUs (AMD EPYC), summing to 4.5 min.", "Together these used 4.5 vCPU-hours.", "Its runs, timed or not, include those on the perfect crystal, but not any shared ones behind its elements' energies and its competing phases."]}}